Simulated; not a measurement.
{"formula": "Rb2CaCu2Cl6", "space_group": "C2/m", "property": "spin–orbit splittings at the band edges", "method": {"name": "r²SCAN with spin–orbit coupling", "program": "dft", "known_error": "In our tests on 11 semiconductors with no atom heavier than tellurium, r²SCAN's split-off energies were typically 5% under the measured ones (in Carrier and Wei, arXiv:cond-mat/0403409), while its gaps are usually too narrow, and its spin splittings have had only one test against measurement (Sakano et al., arXiv:1205.3005)."}, "notes": ["The bands, and so the gap, were made self-consistent with spin–orbit coupling, with no atom moved.", "The crystal has an inversion, which with time reversal keeps every level twofold, so no band's spins are split.", "Coordinates of k are in the reciprocal axes of the conventional cell.", "The remaining notes are on the crystal's structure and ground state.", "r²SCAN binds monovalent Cu in halides too weakly against divalent Cu and the metal, by 0.3 to 0.5 eV for each Cu atom in our tests against measurement. So it makes the real CuCl, CuBr and CuI unstable, and halides with less Cu too stable.", "r²SCAN+rVV10 puts Cu's and Ag's filled d levels too high, so such a compound's gap is typically 1 to 2 eV too narrow, and can close."], "structure": {"cell": {"a": 12.698, "b": 7.311, "c": 7.489, "beta": 121.3}, "sites": [["Rb", "4i", 0.2326, 0, 0.7115], ["Ca", "2a", 0, 0, 0], ["Cu", "4i", 0.4478, 0, 0.2968], ["Cl", "4i", 0.2458, 0, 0.1628], ["Cl", "8j", 0.0465, 0.247, 0.3007]], "relaxed_in": "r²SCAN+rVV10", "starting_structure": "a calculated one from the Alexandria database"}, "values": {"r²SCAN_gap_without_the_coupling_eV": 2.85, "r²SCAN_gap_with_the_coupling_eV": 2.82, "valence_top_at": "zone-boundary point k = (0, 0, 0.5)", "conduction_bottom_at": "Γ", "valence_spin_splitting_meV": 0, "valence_spin_splitting_coefficient_α_eV_Å": 0, "conduction_spin_splitting_meV": 0, "conduction_spin_splitting_coefficient_α_eV_Å": 0}, "ground_state": {"method": "r²SCAN+rVV10", "program": "dft", "energy_above_hull_meV_per_atom": 46, "magnetic_order": "none"}, "notes_on_the_results": {"notes": ["Without the coupling, the valence edge at the zone-boundary point k = (0, 0, 0.5) has three levels within 153 meV. With it, the second pair of levels there lies 91 meV lower than the first, and the third 190 meV lower. The closest fit to one threefold level has a split-off energy of 98 meV. That doesn't count as a value, since without the coupling another level lies only 114 meV beyond them, and may be among those pairs.", "Without the coupling, the conduction edge isn't a threefold level that lies clear of the other bands, so it gets no split-off energy."]}, "run_times": {"this_property": ["r²SCAN single point, 2 runs (11 atoms): 8 s (36 k-points) and 17 s (5×5×5 k-mesh) on 4 vCPUs (Intel Xeon).", "r²SCAN single point with band energies (11 atoms, 36 k-points, bands at 85 k-points): 5 s on 16 vCPUs (AMD EPYC).", "r²SCAN single point with band energies (11 atoms, 36 k-points, bands at 21 k-points): 15 s on 4 vCPUs (Intel Xeon).", "r²SCAN+SOC single point with band energies (11 atoms, 36 k-points, with a search for the band edges over many further k-points): 13 s on 16 vCPUs (Intel Xeon).", "Together these used 7.5 vCPU-minutes."]}}